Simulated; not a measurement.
{"title": "On fluorinated α-Al₂O₃(0001), with 10.2 F per nm², one Al atom takes 1 py", "sort": "ligand addition", "process": "A model of a step in thermal atomic layer etching. Materials and reagents are varied systematically, so this pair needn't be a known or workable etch.", "surface": "fluorinated α-Al₂O₃(0001), with 10.2 F per nm². The reacting atom is one of the top Al atoms, chosen for its bonds to F. As prepared it has 2 O and 2 F as neighbours, of which 1 F is terminal. But the starting surface here is a rebuilt form that a search found, 0.97 eV below the prepared one in r²SCAN+rVV10, in which the Al atom has moved 5.5 Å and has 3 F and 3 O as neighbours.", "notation": "Each energy is that of its equation's right side less the left, so it's negative where energy is released. What isn't in square brackets is a gas. py is pyridine.", "series": [{"series": "On fluorides and fluorinated surfaces, a metal atom takes 1 py", "what_changes": "the surface", "here": "fluorinated α-Al₂O₃(0001), with 10.2 F per nm²"}, {"series": "On surfaces of Al₂O₃ that end in a halide, a metal atom takes 1 py", "what_changes": "the face or the site", "here": "fluorinated α-Al₂O₃(0001), with 10.2 F per nm²"}, {"series": "On fluorinated α-Al₂O₃(0001), with 10.2 F per nm², one Al atom takes 1 of a neutral base", "what_changes": "the ligand", "here": "py"}, {"series": "On fluorinated α-Al₂O₃(0001), with 10.2 F per nm², one Al atom takes one py after another", "what_changes": "their number", "here": 1}], "method": {"slab": "The slab was cut from the bulk crystal, with 4 Al–O₃–Al layers, of which the lowest is held. Some of the top layer's O were each exchanged for two F, at places that were sought with the learned potential PET-MAD and ranked in r²SCAN+rVV10. Its back has the same ending, which is held too. For this record DFT relaxed all but the 42 held atoms of the slab's 154 (Al₅₆O₇₀F₂₈), in a periodic cell of 12.58 by 12.58 Å at 120° (1.37 nm²) that is 30 Å high.", "dft": "Plane-wave PAW DFT in our DFT code, with a cutoff of 570 eV (around which the plane waves fade out), the Γ point alone, Gaussian smearing of 0.02 eV and a dipole correction. Each gas is one molecule in a box, at the same cutoff. Structures were converged on r²SCAN+rVV10's own forces, to 0.03 eV/Å unless a doubt says otherwise, by our optimiser, in which a learned potential only chooses the next point. Each energy is then a single point with a search for lower electronic states, magnetic ones included. The values in HSE06-D3(BJ), rev-vdW-DF2, RPBE and ωB97M-V are such single points on r²SCAN+rVV10's structures, and not those methods' own minima or saddles. RPBE has no dispersion term, so can put a state that dispersion binds, as it does a large adsorbed molecule, far too high.", "search": "Each changed surface was searched with the potential PET-MAD-S 1.6, learned from r²SCAN without spin, with D3(BJ) added, in 432 to 672 relaxations from random starts, short hot dynamics, ligands placed anew and hops of anions. Only forms in which every ligand is whole and bonded to the reacting atom, and no other metal atom has moved by over 1.6 Å, were counted. Those counts include a deeper search, from new starts and with more moves of anions, for the starting surface, the surface with 1 py on its Al atom and the surface without its Al atom and 3 F. The prepared surface stays the start unless DFT puts another form over 0.1 eV lower. A further search began from a form of the state before that DFT had relaxed. The vacancy was also searched without the limit on moves, which found nothing over 0.1 eV below the given form. More starts were then made from these states' forms and their relatives' (with other ligands, or more or fewer, on this slab or a like one), and most were first relaxed and ranked with a second learned potential. Such a start led DFT to the given form of [the starting surface] and [the surface without its Al atom and 3 F]. This record's counts and times leave out that ranking, and the starts that weren't kept. Molecules' shapes and spins were searched with the learned potential OrbMol-v2. DFT relaxed the lowest one or few of each, and its own lowest is given. A lower form may exist."}, "known_errors": ["This sort of step hasn't been checked against measurements on surfaces.", "A search with twice the effort and another seed led DFT to a form of one of the changed surfaces over 0.1 eV lower in 11 of 46 repeated cases (by up to 1.33 eV). Those repeats were made without any deeper search. On halides, slabs with 1.5 to 2.1 times the atoms changed 12 cases' energies by 0.076 eV on average (2.1% of their mean size), and by at most 0.22. VASP, on the same structures and where it found the same total moments, changed 26 cases' energies by 0.035 eV on average (1.3% of their mean size), and by at most 0.18. A finer k-mesh changed 24 cases' energies by 0.007 eV on average (0.2% of their mean size), and by at most 0.08.", "With two or more ligands on the atom, one search alone can miss a far lower form. ", "Molecules and crystals passed our check of the changes between like cases, against measured or tabulated enthalpies, which include the vibrations that these energies lack. r²SCAN+rVV10's mean errors, with their shares of the enthalpies' mean size, were 0.17 eV (5%) for 19 sublimations of halides, 0.10 eV (9%) for 13 gaseous dimers and adducts, 0.31 eV (33%) for 9 gas reactions that each exchange two to four F for Cl (half of it from InF₃ alone) and 0.33 eV (35%) for 4 reactions that form gaseous acetylacetonates. In the first two groups its values mostly lie above the enthalpies. On r²SCAN+rVV10's structures the four shares were 4, 8, 50 and 52% in HSE06-D3(BJ); 11, 10, 39 and 46% in rev-vdW-DF2; 43, 42, 41 and 53% in RPBE; 4, 5, 35 and 24% in ωB97M-V.", "Energies are electronic ones, extrapolated to no smearing, with no zero-point, thermal or entropy terms and no spin–orbit coupling. They hold for this slab and coverage, and the slab's size wasn't varied for this case.", "These are differences between minima. No barrier was calculated, nor any decomposition of the ligands, and each gas is the one written molecule, though some would condense or form larger ones."], "values": [{"quantity": "energy to take up the last ligand", "definition": "[the starting surface] + pyridine → [the surface with 1 py on its Al atom]", "eV": {"r²SCAN+rVV10": -2.2, "HSE06-D3(BJ)": -2.23, "rev-vdW-DF2": -2.06, "RPBE": -1.36, "ωB97M-V": -2.18}, "agreement": "The 4 methods with dispersion agree on the sign, and span 0.17 eV, or 8% of r²SCAN+rVV10's value. RPBE, without dispersion, has the same sign as r²SCAN+rVV10."}, {"quantity": "energy for the atom to leave with its ligands", "definition": "[the surface with 1 py on its Al atom] → [the surface without its Al atom and 3 F] + AlF₃(py)", "eV": {"r²SCAN+rVV10": 4.65, "HSE06-D3(BJ)": 4.58, "rev-vdW-DF2": 4.11, "RPBE": 2.69, "ωB97M-V": 4.55}, "agreement": "The 4 methods with dispersion agree on the sign, and span 0.54 eV, or 12% of r²SCAN+rVV10's value. RPBE, without dispersion, has the same sign as r²SCAN+rVV10."}, {"quantity": "energy for the atom to leave as its plain halide", "definition": "[the starting surface] → [the surface without its Al atom and 3 F] + AlF₃", "eV": {"r²SCAN+rVV10": 4.46, "HSE06-D3(BJ)": 4.29, "rev-vdW-DF2": 3.89, "RPBE": 2.86, "ωB97M-V": 4.3}, "agreement": "The 4 methods with dispersion agree on the sign, and span 0.57 eV, or 13% of r²SCAN+rVV10's value. RPBE, without dispersion, has the same sign as r²SCAN+rVV10."}, {"quantity": "energy of the whole removal from this site", "definition": "[the starting surface] + pyridine → [the surface without its Al atom and 3 F] + AlF₃(py)", "eV": {"r²SCAN+rVV10": 2.45, "HSE06-D3(BJ)": 2.35, "rev-vdW-DF2": 2.05, "RPBE": 1.33, "ωB97M-V": 2.37}, "agreement": "The 4 methods with dispersion agree on the sign, and span 0.40 eV, or 16% of r²SCAN+rVV10's value. RPBE, without dispersion, has the same sign as r²SCAN+rVV10."}], "notes": ["In the search for the surface with 1 py on its Al atom, the learned potential met a form 0.27 eV below its own lowest, in which a ligand was no longer bonded to the reacting atom, and which DFT didn't calculate. That form was passed over, so the state may be metastable.", "With 1 py, 1 of the surface's own F has gone to a new site, and that state's energy includes this, on which the methods can differ much."], "states": {"about": "All of these are r²SCAN+rVV10's, unless a key names another method. An atom's number is its place in the cell, and a bonded neighbour is any atom within about 1.3 times the sum of the covalent radii. A slab's gap and edges are those of the whole thin slab at its k-points, surface states and underside included, so they aren't the material's own. Where a molecule has no bound empty level, its LUMO is a state of its box. The dipole is the whole cell's, and is positive where its positive end is on top. Numbers differ from state to state. Positions are those of the reacting atom, its ligands and their bonded neighbours, or of the atoms around a vacancy, with the vacuum along +z.", "each": [{"state": "the starting surface", "formula": "Al₅₆O₇₀F₂₈", "other_starts_relaxed_by_dft_lie_higher_by_eV": [0.2, 0.27, 0.4, 0.97], "bonded_neighbours_Å": {"Al144": "F136 1.73, F149 1.85, F150 1.91, O127 1.89, O125 1.92, O121 1.93"}, "bonds_that_tie_it_to_the_surface_Å": {"Al144": [1.73, 1.85, 1.89, 1.91, 1.92, 1.93]}, "bader_charges_e": {"Al144": 2.62}, "gap_eV": {"r²SCAN+rVV10": 5.84, "HSE06-D3(BJ)": 6.89}, "band_edges_from_the_vacuum_eV": {"r²SCAN+rVV10": {"highest_filled": -8.89, "lowest_empty": -3.05}, "HSE06-D3(BJ)": {"highest_filled": -9.8, "lowest_empty": -2.9}}, "dipole_e_Å": 0.89, "positions_Å": "O121 10.51 3.51 14.92; O125 9.64 1.13 14.73; O127 12.09 1.51 14.76; F136 9.49 2.67 16.96; Al144 10.77 1.96 16.04; F149 10.54 0.27 16.77; F150 12.40 2.51 16.88"}, {"state": "the surface with 1 py on its Al atom", "formula": "Al₅₆C₅H₅NO₇₀F₂₈", "other_starts_relaxed_by_dft_lie_higher_by_eV": [0.38, 1.24, 1.28, 1.63], "bonded_neighbours_Å": {"Al144": "F153 1.78, F152 1.93, O127 1.86, O125 1.94, O121 1.95, N155 1.96"}, "bonds_that_tie_it_to_the_surface_Å": {"Al144": [1.78, 1.86, 1.93, 1.94, 1.95]}, "ligands'_bonds_to_metal_atoms_Å": ["py: N155–Al144 1.96"], "rise_from_its_starting_place_Å": 0.07, "bader_charges_e": {"Al144": 2.6, "N155": -1.5, "sum over the ligands": 0.08}, "gap_eV": {"r²SCAN+rVV10": 4.74, "HSE06-D3(BJ)": 5.55}, "band_edges_from_the_vacuum_eV": {"r²SCAN+rVV10": {"highest_filled": -7.68, "lowest_empty": -2.94}, "HSE06-D3(BJ)": {"highest_filled": -8.11, "lowest_empty": -2.56}}, "dipole_e_Å": 1.87, "positions_Å": "O121 9.67 1.12 14.69; O125 10.53 3.46 14.92; O127 12.21 1.39 15.12; Al144 10.73 1.94 16.11; F152 10.36 0.18 16.81; F153 9.19 2.52 16.79; N155 11.63 2.66 17.70; C156 11.86 1.89 18.78; C157 12.41 2.40 19.93; C158 12.74 3.75 19.99; C159 12.48 4.55 18.88; C160 11.92 3.97 17.76; H161 11.63 0.84 18.68; H162 12.59 1.74 20.77; H163 13.18 4.17 20.88; H164 12.70 5.61 18.87; H165 11.67 4.57 16.90"}, {"state": "pyridine", "formula": "C₅H₅N", "bader_charges_e": {"N1": -1.24}}, {"state": "the surface without its Al atom and 3 F", "formula": "Al₅₅O₇₀F₂₅", "other_starts_relaxed_by_dft_lie_higher_by_eV": [0.55, 0.56, 0.66, 0.76, 0.76, 0.93], "bonded_neighbours_Å": {"O125": "Al143 1.69, Al119 1.81, Al106 1.92", "O127": "Al144 1.74, Al113 1.78, Al106 1.87", "O121": "Al141 1.74, Al117 1.78, Al106 1.86", "Al141": "F147 1.64, F134 1.88, O133 1.74, O121 1.74", "Al143": "O125 1.69, O120 1.70, O129 1.71", "F148": "Al144 1.64", "Al119": "O133 1.77, O125 1.81, O88 1.90, O101 1.94, O98 2.00, F136 1.81", "F136": "Al119 1.81, Al110 1.83"}, "gap_eV": {"r²SCAN+rVV10": 5.66, "HSE06-D3(BJ)": 6.65}, "dipole_e_Å": 0.97, "positions_Å": "Al119 8.04 1.61 13.92; O121 10.47 3.60 14.77; O125 9.54 1.13 14.81; O127 12.18 1.55 14.78; F136 6.96 0.37 14.67; Al141 8.96 3.99 15.53; Al143 9.84 -0.53 15.00; F148 13.44 2.67 17.14"}, {"state": "AlF₃(py)", "formula": "AlC₅H₅NF₃", "bonded_neighbours_Å": {"Al1": "F3 1.66, F2 1.66, F4 1.66, N5 1.96"}, "bader_charges_e": {"Al1": 2.6, "F2": -0.88, "F3": -0.89, "F4": -0.88, "N5": -1.46}, "homo_lumo_gap_eV": {"r²SCAN+rVV10": 4.94, "HSE06-D3(BJ)": 5.73}, "positions_Å": "Al1 7.55 10.68 7.07; F2 8.73 11.15 6.01; F3 6.24 9.94 6.37; F4 7.18 11.69 8.33; N5 8.46 9.22 8.02; C6 9.39 8.49 7.39; C7 10.02 7.43 8.02; C8 9.68 7.12 9.33; C9 8.72 7.89 9.98; C10 8.13 8.94 9.29; H11 9.62 8.78 6.38; H12 10.77 6.86 7.48; H13 10.16 6.30 9.84; H14 8.44 7.69 11.00; H15 7.39 9.58 9.74"}, {"state": "AlF₃", "formula": "AlF₃", "bonded_neighbours_Å": {"Al1": "F4 1.63, F3 1.63, F2 1.63"}, "bader_charges_e": {"Al1": 2.6, "F4": -0.87}}]}, "run_times": ["r²SCAN+rVV10 relaxation in our DFT code, with the learned potential PET-MAD choosing the steps, 27 runs (150 to 165 atoms): 66 to 509 s each on 16 vCPUs (AMD EPYC, AMD EPYC 9755, Intel Xeon, Intel Xeon 6975P-C).", "r²SCAN+rVV10 single point in our DFT code, with a search for lower electronic states, 26 runs (150 to 165 atoms): 54 to 229 s each on 16 vCPUs (AMD EPYC, AMD EPYC 9755, Intel Xeon, Intel Xeon 6975P-C).", "search for low forms with the learned potential PET-MAD and D3(BJ), 9 runs (150 to 165 atoms): 1,512 to 7,473 s each on 16 vCPUs (AMD EPYC, Intel Xeon).", "search for low forms with the learned potential PET-MAD and D3(BJ), 2 runs (154 atoms): 2,964 to 3,187 s each on 32 vCPUs (AMD EPYC, Intel Xeon).", "rev-vdW-DF2 single point in our DFT code, with a search for lower electronic states, 4 runs (150 to 165 atoms): 82 to 110 s each on 16 vCPUs (AMD EPYC 9755, Intel Xeon).", "RPBE single point in our DFT code, with a search for lower electronic states, 4 runs (150 to 165 atoms): 62 to 130 s each on 16 vCPUs (AMD EPYC 9755, Intel Xeon).", "HSE06-D3(BJ) single point in our DFT code, with a search for lower electronic states, 3 runs (150 to 154 atoms): 13 to 21 s each on one H100.", "ωB97M-V single point in our DFT code, with a search for lower electronic states, 3 runs (150 to 154 atoms): 32 to 36 s each on one H100.", "HSE06-D3(BJ) single point in our DFT code, with a search for lower electronic states (165 atoms): 1,493 s on 16 vCPUs (Intel Xeon).", "ωB97M-V single point in our DFT code, with a search for lower electronic states (165 atoms): 1,656 s on 16 vCPUs (Intel Xeon).", "search for a molecule's low forms with the learned potential OrbMol-v2, 3 runs (4 to 15 atoms): 21 to 45 s each on 8 vCPUs (AMD EPYC, Intel Xeon).", "r²SCAN+rVV10 relaxation of a molecule in our DFT code, with the learned potential OrbMol-v2 choosing the steps, 3 runs (4 to 15 atoms): 13 to 208 s each on 16 vCPUs (AMD EPYC).", "r²SCAN+rVV10 single point of a molecule in our DFT code, with a search for lower electronic states, 3 runs (4 to 15 atoms): 29 to 162 s each on 8 vCPUs (AMD EPYC).", "rev-vdW-DF2 single point of a molecule in our DFT code, with a search for lower electronic states, 3 runs (4 to 15 atoms): 18 to 45 s each on 8 vCPUs (AMD EPYC).", "RPBE single point of a molecule in our DFT code, with a search for lower electronic states, 3 runs (4 to 15 atoms): 10 to 27 s each on 8 vCPUs (AMD EPYC).", "HSE06-D3(BJ) single point of a molecule in our DFT code, with a search for lower electronic states, 2 runs (4 to 11 atoms): 20 to 37 s each on 8 vCPUs (AMD EPYC).", "ωB97M-V single point of a molecule in our DFT code, with a search for lower electronic states, 2 runs (4 to 11 atoms): 63 to 92 s each on 8 vCPUs (AMD EPYC).", "HSE06-D3(BJ) single point of a molecule in our DFT code, with a search for lower electronic states (15 atoms): 14 s on one H100.", "ωB97M-V single point of a molecule in our DFT code, with a search for lower electronic states (15 atoms): 16 s on one H200."]}